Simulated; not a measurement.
{"series": "Ions by the loss of F from MF4(NH3), in the gas", "what_changes": "the central atom, M", "about": "These values are gathered from the members' own records, and the series may have further members that aren't given here. A pair of members is compared in the methods that have both. The methods disagree on it if two put it in opposite orders, each by more than any stated margin, and it's otherwise too close to tell if one is within that margin. Signs are counted likewise. A percentage is null where the mean size is within the margin. Agreement between methods doesn't show that they're right.", "quantities": [{"quantity": "the threshold at 0 K of dissociative attachment, with the electron on what is lost, in eV"}, {"quantity": "the threshold at 0 K of dissociative ionisation, in eV", "methods_and_checks": ["A threshold is the least energy that an electron has to bring for the parts at rest, with no barrier or resonance calculated, and a negative one means that the step gives out energy. Single points in PySCF, in a triple-zeta basis with diffuse functions (quadruple zeta for CCSD(T)), on ωB97X-D3(BJ) structures, with a shared spin–orbit shift and, unless the value is vertical, zero-point energy. A member may never have been made. Each ion has the lowest form that any start reached. Other isomers weren't searched for, and may lie lower. The check that follows covers only the members that are marked as within it. On 16 measured thresholds of dissociative ionisation (of halomethanes, three hydrides and three carbonyls), ωB97M-V is off by a mean of 0.25 eV (2.1%), which passes the limit of 3% that was set beforehand, as do its trends."], "members": [{"member": "e⁻ + TiF4(NH3) → TiF3(NH3)⁺ + F + 2 e⁻", "ωB97M-V": 12.61, "PBE0-D3(BJ)": 12.48, "r²SCAN-D4": 12.65, "B2GP-PLYP-D3(BJ)": 12.6, "CCSD(T)": 12.7}, {"member": "e⁻ + ZrF4(NH3) → ZrF3(NH3)⁺ + F + 2 e⁻", "ωB97M-V": 12.74, "PBE0-D3(BJ)": 12.58, "r²SCAN-D4": 12.73, "B2GP-PLYP-D3(BJ)": 12.75, "CCSD(T)": 12.82}, {"member": "e⁻ + HfF4(NH3) → HfF3(NH3)⁺ + F + 2 e⁻", "ωB97M-V": 12.86, "PBE0-D3(BJ)": 12.7, "r²SCAN-D4": 12.86, "B2GP-PLYP-D3(BJ)": 12.87, "CCSD(T)": 12.93}, {"member": "e⁻ + SiF4(NH3) → SiF3(NH3)⁺ + F + 2 e⁻", "ωB97M-V": 12.31, "PBE0-D3(BJ)": 12.19, "r²SCAN-D4": 12.32, "B2GP-PLYP-D3(BJ)": 12.25, "CCSD(T)": 12.35}, {"member": "e⁻ + GeF4(NH3) → GeF3(NH3)⁺ + F + 2 e⁻", "ωB97M-V": 12.28, "PBE0-D3(BJ)": 12.15, "r²SCAN-D4": 12.33, "B2GP-PLYP-D3(BJ)": 12.25, "CCSD(T)": 12.32}, {"member": "e⁻ + SnF4(NH3) → SnF3(NH3)⁺ + F + 2 e⁻", "ωB97M-V": 12.54, "PBE0-D3(BJ)": 12.39, "r²SCAN-D4": 12.59, "B2GP-PLYP-D3(BJ)": 12.51, "CCSD(T)": 12.6}], "agreement": {"margin": 0.05, "all methods": {"on_each_member's_sign": {"agree": 6, "disagree": 0}, "on_each_pair's_order": {"agree": 14, "disagree": 0, "too_close_to_tell": 1}}, "PBE0-D3(BJ) against ωB97M-V": {"on_each_member's_sign": {"agree": 6, "disagree": 0}, "on_each_pair's_order": {"agree": 14, "disagree": 0, "too_close_to_tell": 1}, "mean_difference": -0.142, "mean_absolute_difference_as_percent_of_the_mean_size": 1.1, "mean_absolute_difference_in_changes_between_members_as_percent_of_their_mean_size": 7.3}, "r²SCAN-D4 against ωB97M-V": {"on_each_member's_sign": {"agree": 6, "disagree": 0}, "on_each_pair's_order": {"agree": 14, "disagree": 0, "too_close_to_tell": 1}, "mean_difference": 0.0233, "mean_absolute_difference_as_percent_of_the_mean_size": 0.2, "mean_absolute_difference_in_changes_between_members_as_percent_of_their_mean_size": 11.3}, "B2GP-PLYP-D3(BJ) against ωB97M-V": {"on_each_member's_sign": {"agree": 6, "disagree": 0}, "on_each_pair's_order": {"agree": 14, "disagree": 0, "too_close_to_tell": 1}, "mean_difference": -0.0183, "mean_absolute_difference_as_percent_of_the_mean_size": 0.2, "mean_absolute_difference_in_changes_between_members_as_percent_of_their_mean_size": 11.5}, "CCSD(T) against ωB97M-V": {"on_each_member's_sign": {"agree": 6, "disagree": 0}, "on_each_pair's_order": {"agree": 14, "disagree": 0, "too_close_to_tell": 1}, "mean_difference": 0.0633, "mean_absolute_difference_as_percent_of_the_mean_size": 0.5, "mean_absolute_difference_in_changes_between_members_as_percent_of_their_mean_size": 8.9}}}, {"quantity": "the threshold at 0 K of dissociative attachment, with the electron on what remains, in eV"}]}